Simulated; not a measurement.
{"formula": "Ag2SiTeS4", "space_group": "P1", "property": "relaxed structure and formation energy", "method": {"name": "r²SCAN+rVV10", "program": "dft", "known_error": "On compounds with a large volume per atom in our tests, it missed measured formation enthalpies by 0.06 eV per atom and volumes by 1.7% on average. Its competing phases and elements may have used any of our builds. Put on one zero, their energies agreed within 0.13 meV per atom in nine of ten, but about one magnetic run in fifty ended in another state."}, "notes": ["DFT took every step of the relaxation. No distortion of lower symmetry was looked for, except any that an order of spins or orbitals brings, so the crystal may be unstable against one.", "The values with spin–orbit coupling rest on a further run, with no atom moved. All the others leave it out.", "The hull is built from a list of measured and predicted phases of these elements, in the same method. Most of those were relaxed by a learned potential and then loosely by DFT, which in a few left the potential's cell as it was.", "In our tests the cohesive energies of 22 transition metals missed by 0.4 eV per atom on average, and a compound carries its elements' errors in proportion.", "A label such as Ag1 counts that element's sites, in the structure's order.", "The formation energy is relative to fcc Ag, diamond Si, trigonal Te and orthorhombic S₈.", "Our list of phases has no other structure of this formula, so none was compared.", "r²SCAN+rVV10 puts Cu's and Ag's filled d levels too high, so such a compound's gap is typically 0.6 to 1.1 eV too narrow, and can close.", "With spin–orbit coupling a gap in r²SCAN+rVV10 is usually too narrow, so it needn't be nearer the real one than the gap without."], "caution": "Some of these results are doubtful; see the notes after them.", "values": {"formation_energy_eV_per_atom": -0.29, "energy_above_hull_meV_per_atom": 59, "cohesive_energy_eV_per_atom": 3.54, "band_gap_eV": 1.33, "gap_is_direct": false, "least_direct_gap_eV": 1.45, "density_g_per_cm3": 4.77, "volume_Å3_per_atom": 21.75, "magnetic_order": "none", "formation_energy_with_spin_orbit_eV_per_atom": -0.288, "band_gap_with_spin_orbit_eV": 1.21, "least_direct_gap_with_spin_orbit_eV": 1.43, "dimensions_of_bonding": 3, "is_polar": true, "nearest_neighbours_Å": {"Si–S": 2.11, "Ag–S": 2.43, "Te–S": 2.51}, "neighbours": {"Ag1": "5 S at 2.43 to 3.21 Å, 1 Si at 3.13 Å and 1 Te at 3.23 Å [2 more S at 3.77 Å]", "Ag2": "4 S at 2.63 to 2.93 Å and 1 Te at 2.87 Å [distorted AgS₄Te square pyramid]", "Si": "4 S at 2.11 to 2.19 Å [SiS₄ tetrahedron, angles 99 to 118°]", "Te": "3 S (1 at 2.51, 1 at 2.62 and 1 at 2.82 Å) and 2 Ag at 2.87 and 3.23 Å", "S1": "1 Si at 2.19 Å, 1 Te at 2.51 Å and 2 Ag at 2.65 and 2.71 Å", "S2": "1 Si at 2.11 Å and 2 Ag at 2.43 and 2.73 Å", "S3": "1 Si at 2.13 Å, 1 Te at 2.62 Å and 3 Ag (1 at 2.93, 1 at 3.01 and 1 at 3.21 Å)", "S4": "1 Si at 2.12 Å, 2 Ag at 2.50 and 2.63 Å and 1 Te at 2.82 Å"}, "shortest_distances_of_other_pairs_Å": {"Ag–Ag": 3.7}, "lowest_mixture_of_other_formulas": [{"formula": "Ag10Si3S11", "space_group": "P-1", "share_of_atoms": 0.4, "formation_energy_eV_per_atom": -0.391, "structure_is_from": "the Materials Project"}, {"formula": "AgS2", "space_group": "Pa-3", "share_of_atoms": 0.25, "formation_energy_eV_per_atom": -0.093, "structure_is_by_analogy": true}, {"formula": "SiS2", "space_group": "P2_1/c", "share_of_atoms": 0.225, "formation_energy_eV_per_atom": -0.753, "structure_is_from": "the Materials Project"}, {"formula": "Te", "share_of_atoms": 0.125}], "energy_above_that_mixture_meV_per_atom": 59}, "structure": {"cell": {"a": 5.889, "b": 6.099, "c": 6.339, "alpha": 107.43, "beta": 114.64, "gamma": 106.56}, "sites": [["Ag", "1a", 0, 0, 0], ["Ag", "1a", -0.0415, 0.314, 0.5721], ["Si", "1a", 0.3673, 0.8743, 0.6655], ["Te", "1a", 0.6121, 0.4493, 0.2135], ["S", "1a", 0.0026, -0.1126, 0.3839], ["S", "1a", 0.3082, 0.8227, 0.9568], ["S", "1a", 0.4356, 0.5498, 0.5313], ["S", "1a", 0.7343, 0.2305, 0.8412]], "relaxed_in": "r²SCAN+rVV10", "before_relaxation": {"source": "a calculated one from the Alexandria database", "space_group": "P1", "cell": {"a": 6.346, "b": 6.355, "c": 6.42, "alpha": 104.86, "beta": 108.42, "gamma": 109.11}, "sites": [["Ag", "1a", 0, 0, 0], ["Ag", "1a", 0.0307, 0.3184, 0.7255], ["Si", "1a", 0.4111, 0.9597, 0.6788], ["Te", "1a", 0.6309, 0.5152, 0.6116], ["S", "1a", 0.22, 0.1411, 0.4921], ["S", "1a", 0.2318, 0.7949, 0.8617], ["S", "1a", 0.4268, 0.7104, 0.3905], ["S", "1a", 0.7664, 0.246, 0.9443]]}}, "notes_on_the_results": {"notes": ["The crystal's relaxation moved far from the starting structure.", "Through its 5 S, Ag1 shares edges with 1 Ag and 1 Si, and corners with 5 Ag (Ag–S–Ag 93 to 158°), 3 Si and 4 Te. Through its 4 S, Ag2 shares edges with 1 Ag and 1 Si, and corners with 3 Ag (Ag–S–Ag 93 to 123°), 2 Si and 3 Te. Through its 4 S, Si shares edges with 2 Ag, and corners with 5 Ag and 3 Te. Through its 3 S, Te shares corners with 7 Ag and 3 Si.", "Started from a learned potential's guess instead, DFT relaxes the crystal into another form, which isn't clearly lower.", "The SiS₂ in the mixture lies 7 meV per atom below a measured form, which is in space group Ibam (COD 1010272).", "No moments survive from a start with parallel spins.", "The band gap is indirect, from a point near k = (0.42, −0.21, 0.11) to a point near k = (−0.06, 0.19, 0.29). The least direct gap lies at the zone-boundary point k = (0, 0, 0.5). Here k is in the reciprocal axes of the conventional cell."]}, "run_times": {"relaxation_and_ground_state": ["The learned potential PET-MAD, first guess at the structure, which DFT may not use (8 atoms): 15 s on 4 vCPUs (AMD EPYC).", "r²SCAN+rVV10 single point, 3 runs (8 atoms, 48 k-points): from 10 s to 26 s (spin-polarised) on 4 vCPUs (AMD EPYC), summing to 61 s.", "r²SCAN+rVV10 single point, 2 runs (8 atoms): 11 s (252 k-points) and 15 s (6×6×6 k-mesh) on 16 vCPUs (AMD EPYC).", "r²SCAN+rVV10 relaxation, 3 runs (8 atoms): from 8 s (48 k-points, 2 steps) to 19 s (48 k-points, 11 steps) on 16 vCPUs (AMD EPYC), summing to 43 s.", "r²SCAN+rVV10 relaxation (8 atoms, 3×3×3 k-mesh, 24 steps): 44 s on 4 vCPUs (AMD EPYC).", "r²SCAN+rVV10 single point with band energies, 2 runs (8 atoms, 4×4×4 k-mesh): 11 s (bands at 75 k-points) and 15 s (bands at 229 k-points) on 16 vCPUs (AMD EPYC).", "r²SCAN+rVV10 single point with band energies (8 atoms, 4×4×4 k-mesh, bands at 15 k-points): 14 s on 4 vCPUs (AMD EPYC).", "r²SCAN+rVV10+SOC single point with band energies (8 atoms, 48 k-points, bands at 15 k-points): 17 s on 16 vCPUs (AMD EPYC).", "r²SCAN+rVV10+SOC single point with band energies (8 atoms, 48 k-points, with a search for the band edges over many further k-points): 59 s on 4 vCPUs (Intel Xeon).", "Together these used 43 vCPU-minutes."]}}